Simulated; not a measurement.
{"capacitor": "A film of polar (Pca2₁) ZrO₂ (001), 8 cation planes thick, at the polar bulk's lattice, between Pd(111) electrodes", "model": "It's a periodic stack at 0 K, which starts as one domain with abrupt, coherent interfaces, though the search may move their outermost anions. One slab of the electrode joins the film's top to the next image's bottom, which shorts the capacitor. The cell's area is 26.7 Å², each plane has 2 of the film's cations, and the electrodes are strained onto it. Unless a change is named, the film starts stoichiometric, with each face ending in half of a plane of O, one for each outermost cation. Polarisation is counted from the cubic fluorite's, with every O kept between its two planes of cations.", "method": "Plane-wave PAW DFT in VASP 6.6.1 at 520 eV, with 6 irreducible k-points, Gaussian smearing of 0.15 eV and no spin. For each face the learned potential PET-MAD proposed structures, from a basin-hopping search of the registry and the outermost atoms' places, at one orientation of the electrode. Where it found several low ones, they were ranked by three DFT steps each, in a film of 6 cation planes whose middle was held as in the bulk. The whole stack's atoms and its third cell vector were then relaxed in r²SCAN+rVV10, with PET-MAD proposing the steps. Every other method is a single point on that structure. A barrier is the distance from the Fermi level to the film's band edge, extrapolated to its outermost cations along the straight line of the electrostatic potential at its middle's atoms, whose slope is the field. In a polar (001) fluorite that line is fitted with a tail from each face, which falls to 31% a plane, so its field is the one that the middle would have without the faces' distortions. r²SCAN+rVV10's edges are those of a crystal that repeats the film's middle, on a Γ-centred mesh and without spin–orbit coupling. Each other method's edges are those, moved by its difference from r²SCAN+rVV10 in the bulk. r²SCAN+rVV10, PBEsol, LDA and RPBE, whose gaps are too small, are each self-consistent in the whole stack, as is TASK, whose gap is wider. The values with HSE06's edges keep r²SCAN+rVV10's potential and Fermi level in the stack. The polarisation is the Berry phase of the crystal that repeats the middle, and the displacement field adds the electrons' response to the film's field, by PBEsol's optical permittivity. A layer's offset is null where it lacks a fifth or more of the bulk's anions. A contact is a pair within 1.2 times the sum of its covalent radii, and isn't a bond where anions lie between two metals.", "known_errors": "These ideal interfaces miss our marks against measured ones, which are rough, oxidised and full of defects. Our 52 barriers with HSE06's edges are a mean of 0.6 eV (28%) off, counting three that we couldn't calculate as wholly wrong, and their changes between electrodes 0.47 eV (94%), with 71% of signs right. In GaN the Fermi level always came out too near the valence band, by up to 1.2 eV. In our own tests, HSE06 in the whole stack differed from its edges alone by a mean of 0.15 eV, and by up to 0.7 (25%). An electrode twice as thick moved two stacks' barriers by up to 0.07 eV (3%), and Quantum ESPRESSO matched VASP's PBEsol barriers to a mean of 0.01 eV (under 1%). The barriers' changes on switching also miss our mark. Eight are a mean of 0.7 eV (130%) from measured ones, which is worse than guessing no change. SrRuO₃'s screening length on BaTiO₃ is 2.1 and 3.4 times two measured ones. An electrode twice as thick moved two stacks' changes by 0.05 eV (14 and 10%). Faces of nearly the same energy can have very different barriers, and the search can miss a lower one. Between HfO₂, Hf₀.₅Zr₀.₅O₂ and ZrO₂ on one electrode, beyond the usual shift between those films, 30% of the barriers differed by over 0.25 eV (14% of their mean), and the worst by 2.5 eV, which can reverse the change on switching. So such a difference may come from the face that was found, and not from the film or electrode.", "numerical_checks": "The relaxation took 4 DFT points, and left a largest force of 0.019 eV/Å. With the faces' tails fitted, r²SCAN+rVV10's voltage across the film, as the top's barrier less the bottom's, is 0.68 V, where a plain line gives 0.34. A single point with spin, repeated with a tighter tolerance as it hadn't settled, ended with moments of up to 0.20 µB, on Pd, and an energy 0.009 eV a cell lower. A finer k-mesh moves PBEsol's barriers by up to 0.005 eV (0.1% of its gap), and the voltage across the film from 0.647 to 0.643 V (by 1%). Spin moves r²SCAN+rVV10's barriers by up to 0.004 eV (0.1% of its gap), and the voltage across the film from 0.678 to 0.674 V (by 1%).", "doubts": ["The electrode is strained by up to 5.9%."], "the_film's_bulk": {"lattice": "stress-free", "atoms_in_its_cell": 12, "that_cell's_r²SCAN+rVV10_edges_A": [5.269, 5.059, 5.081], "angles_deg": [90.0, 90.0, 90.0], "gaps_eV": {"r²SCAN+rVV10": 4.39, "PBEsol": 3.83, "LDA": 3.79, "RPBE": 3.93, "TASK": 5.1, "HSE06": 5.53}, "the_polar_phase's_r²SCAN+rVV10_polarisation_across_the_film_uC_per_cm2": 54.3, "its_PBEsol_optical_permittivity": 5.43}, "the_electrodes": {"crystal": "fcc Pd", "face": "Pd(111)", "r²SCAN+rVV10_bulk_a_b_c_A": [3.899, 3.899, 3.899], "principal_strains_to_fit_the_film_percent": [5.9, -4.4], "atomic_planes": 5, "atoms_in_its_first_plane": {"Pd": 4}}, "on_switching": {"about": "The downward state is the upward one inverted. Each polarity has its own lowest interfaces, so these include any change in their bonding or registry, which a real electrode may not follow. The effective screening length is ε₀ times the barrier's change over the displacement field's, and is negative where that bonding outweighs the imperfect screening.", "either_electrode": {"electron_barrier_with_the_polarisation_pointing_away_less_towards_it_eV": {"r²SCAN+rVV10": -0.68, "PBEsol": -0.65, "LDA": -0.64, "RPBE": -0.64, "TASK": -0.7, "the_methods_agree_in_sign": "yes", "PBEsol_on_a_finer_k-mesh": -0.64, "r²SCAN+rVV10_with_spin": -0.67}, "r²SCAN+rVV10_effective_screening_length_A": -0.048}}, "polarised_upwards": {"outcome": "It stays polar, with 112% of the bulk's polarisation across its middle.", "between_the_outermost_cation_planes_A": 17.57, "barriers_at_the_bottom_and_top_eV": {"HSE06's edges on r²SCAN+rVV10's line-up": {"for_electrons": [2.56, 3.24], "for_holes": [2.98, 2.3]}, "r²SCAN+rVV10": {"for_electrons": [2.15, 2.83], "for_holes": [2.25, 1.57]}, "PBEsol": {"for_electrons": [1.87, 2.52], "for_holes": [1.96, 1.31]}, "LDA": {"for_electrons": [1.84, 2.48], "for_holes": [1.95, 1.31]}, "RPBE": {"for_electrons": [1.92, 2.56], "for_holes": [2.01, 1.37]}, "TASK": {"for_electrons": [2.55, 3.25], "for_holes": [2.56, 1.85]}, "PBEsol_on_a_finer_k-mesh": {"for_electrons": [1.88, 2.52], "for_holes": [1.95, 1.31]}, "r²SCAN+rVV10_with_spin": {"for_electrons": [2.15, 2.83], "for_holes": [2.24, 1.57]}}, "upward_field_in_the_film_MV_per_cm": {"r²SCAN+rVV10": 3.9, "PBEsol": 3.7, "LDA": 3.7, "RPBE": 3.7, "TASK": 4.0}, "r²SCAN+rVV10_in_the_middle": {"upward_polarisation_of_its_structure_at_no_field_uC_per_cm2": 60.9, "upward_displacement_field_uC_per_cm2": 62.8, "strain_across_the_film_percent": -0.4}, "r²SCAN+rVV10_cation_planes_from_the_bottom": {"height_A": [0.0, 2.52, 5.06, 7.6, 10.13, 12.66, 15.16, 17.57], "cations'_offset_above_their_layer's_anions_A": [null, 0.32, 0.32, 0.32, 0.33, 0.34, 0.36, null], "that_offset_in_the_bulk_A": [0.29, 0.29, 0.29, 0.29, 0.29, 0.29, 0.29, 0.29], "states_at_the_Fermi_level_per_eV_and_cation": [0.045, 0.0024, 0.00016, 1.4e-05, 3e-05, 0.00043, 0.0071, 0.036], "cations'_mean_Bader_charge_e": [2.6, 2.68, 2.68, 2.68, 2.68, 2.68, 2.68, 2.48]}, "r²SCAN+rVV10_interfaces": {"bottom": {"outermost_cations_to_the_electrode's_first_plane_A": 2.85, "that_plane's_buckling_A": 0.07, "outermost_non-metals'_heights_beyond_those_cations_A": {"O": [1.25, 1.26]}, "contacts_from_the_film_to_the_electrode": [{"pair": "O–Pd", "per_nm2": 15.0, "shortest_and_mean_A": [2.12, 2.15]}, {"pair": "Zr–Pd", "per_nm2": 18.8, "shortest_and_mean_A": [2.95, 3.31]}], "Bader_charge_of_the_electrode's_nearer_half_e_per_nm2": 1.61, "outermost_non-metals'_mean_Bader_charges_e": {"O": -1.14}, "search": "PET-MAD relaxed 192 structures, and DFT tried 4. In J/m² over the chosen one they had 0.05, 0.00, 0.36, 0.33 in r²SCAN+rVV10, roughly, and -0.02, 0.00, 0.23, 0.26 on PET-MAD."}, "top": {"outermost_cations_to_the_electrode's_first_plane_A": 2.4, "that_plane's_buckling_A": 0.03, "outermost_non-metals'_heights_beyond_those_cations_A": {"O": [0.2, 0.25]}, "contacts_from_the_film_to_the_electrode": [{"pair": "O–Pd", "per_nm2": 7.5, "shortest_and_mean_A": [2.22, 2.24]}, {"pair": "Zr–Pd", "per_nm2": 30.0, "shortest_and_mean_A": [2.79, 3.07]}], "Bader_charge_of_the_electrode's_nearer_half_e_per_nm2": -2.25, "outermost_non-metals'_mean_Bader_charges_e": {"O": -1.22}, "search": "PET-MAD relaxed 192 structures, and DFT tried 2. In J/m² over the chosen one they had 0.00, 0.04 in r²SCAN+rVV10, roughly, and 0.00, 0.16 on PET-MAD."}}, "r²SCAN+rVV10_structure": {"formula": "O32Zr16Pd20", "cell_A": [[0.0, 5.059, 0.0], [-5.269, 0.0, 0.0], [-1.087, 2.34, 31.786]], "atoms_x_y_z_A": "Pd -4.76 3.54 -5.13; Pd -2.12 3.55 -5.10; Pd -3.37 1.02 -5.05; Pd -0.74 1.03 -5.04; Pd -4.86 0.01 -2.89; Pd -3.65 2.43 -2.86; Pd -2.23 5.05 -2.84; Pd -1.00 2.45 -2.82; O -1.56 3.81 -1.26; O -4.19 3.79 -1.25; Zr -2.81 2.68 0.00; Zr -0.16 4.88 0.00; O -4.55 1.59 0.61; O -1.92 0.91 0.61; O -1.25 3.56 1.25; O -3.88 3.99 1.26; Zr -2.46 4.98 2.51; Zr -5.09 2.58 2.52; O -3.31 1.63 3.17; O -0.68 0.87 3.17; O -4.03 3.98 3.77; O -1.39 3.58 3.77; Zr -2.79 2.61 5.06; Zr -0.15 4.95 5.06; O -4.58 1.63 5.70; O -1.94 0.87 5.70; O -3.86 3.98 6.31; O -1.23 3.57 6.31; Zr -2.46 4.96 7.60; Zr -5.09 2.60 7.60; O -3.30 1.63 8.23; O -0.67 0.87 8.23; O -4.02 3.99 8.85; O -1.39 3.57 8.85; Zr -2.80 2.61 10.13; Zr -0.16 4.95 10.13; O -4.60 1.65 10.74; O -1.96 0.85 10.74; O -3.87 3.99 11.39; O -1.24 3.57 11.39; Zr -5.08 2.60 12.65; Zr -2.45 4.96 12.66; O -3.25 1.69 13.20; O -0.62 0.81 13.21; O -3.99 4.01 13.94; O -1.36 3.55 13.94; Zr -2.82 2.60 15.15; Zr -0.18 4.95 15.17; O -4.69 1.74 15.56; O -2.06 0.75 15.56; O -3.95 4.03 16.50; O -1.32 3.50 16.50; Zr -2.45 5.01 17.57; Zr -5.09 2.52 17.57; O -0.54 0.67 17.77; O -3.18 1.80 17.82; Pd -4.41 3.81 19.96; Pd -1.79 3.75 19.97; Pd -0.53 1.19 19.97; Pd -3.17 1.31 19.99; Pd -0.48 2.76 22.21; Pd -1.82 0.27 22.24; Pd -4.44 0.27 22.25; Pd -3.12 2.81 22.26; Pd -0.48 4.33 24.46; Pd -1.83 1.83 24.46; Pd -4.47 1.82 24.48; Pd -3.12 4.35 24.50"}}, "run_times": ["r²SCAN+rVV10 relaxation of the film's bulk crystal in VASP (12 atoms): 608 s on 32 vCPUs (AMD EPYC).", "r²SCAN+rVV10, PBEsol, LDA, RPBE, TASK band edges of the film's bulk crystal in VASP (12 atoms): 92 s on 32 vCPUs (AMD EPYC).", "HSE06 band edges of the film's bulk crystal in VASP (12 atoms): 2,387 s on 32 vCPUs (AMD EPYC).", "r²SCAN+rVV10 Berry phases and PBEsol optical permittivity of the film's bulk crystal in VASP (12 atoms): 736 s on 32 vCPUs (AMD EPYC).", "r²SCAN+rVV10 relaxation of an electrode's bulk crystal in VASP (4 atoms): 240 s on 16 vCPUs (AMD EPYC).", "search for an interface's structure with the learned potential PET-MAD, 2 runs (44 atoms): 170 to 226 s each on 32 vCPUs (AMD EPYC, Intel Xeon).", "first relaxation of a capacitor with the learned potential PET-MAD, 6 runs (56 to 68 atoms): 8 to 12 s each on 8 vCPUs (AMD EPYC, Intel Xeon).", "r²SCAN+rVV10 relaxation of a capacitor in VASP, with steps from PET-MAD, 6 runs (56 to 68 atoms): 545 to 1,188 s each on 32 vCPUs (AMD EPYC).", "r²SCAN+rVV10 single point of a capacitor in VASP, with Bader charges by critic2 (68 atoms): 609 s on 32 vCPUs (AMD EPYC).", "PBEsol, LDA, RPBE single points of a capacitor in VASP (68 atoms): 776 s on 32 vCPUs (AMD EPYC).", "PBEsol single point of a capacitor in VASP (68 atoms): 301 s on 32 vCPUs (AMD EPYC).", "r²SCAN+rVV10 single point of a capacitor with spin in VASP (68 atoms): 832 s on 32 vCPUs (AMD EPYC).", "tighter r²SCAN+rVV10 single point of a capacitor with spin in VASP (68 atoms): 1,033 s on 32 vCPUs (AMD EPYC).", "TASK single point of a capacitor in VASP (68 atoms): 331 s on 32 vCPUs (AMD EPYC).", "r²SCAN+rVV10 band edges and Berry phase of a crystal that repeats the film's middle in VASP (12 atoms): 99 s on 32 vCPUs (AMD EPYC)."]}